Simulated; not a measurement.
{"formula": "BaYAg2", "space_group": "P4/mmm", "property": "relaxed structure and formation energy", "method": {"name": "r²SCAN", "program": "dft", "known_error": "On alloys and other crystals with few anions or none in our tests, it missed measured formation enthalpies by 0.05 eV per atom and volumes by 1.5% on average. Its competing phases and elements may have used any of our builds. Put on one zero, their energies agreed within 0.13 meV per atom in nine of ten, but about one magnetic run in fifty ended in another state."}, "notes": ["A learned potential took the relaxation's first steps, and DFT finished it. No distortion of lower symmetry was looked for, except any that an order of spins or orbitals brings, so the crystal may be unstable against one.", "The hull is built from a list of measured and predicted phases of these elements, in the same method. Most of those were relaxed by a learned potential and then loosely by DFT, which in a few left the potential's cell as it was.", "In our tests the cohesive energies of 22 transition metals missed by 0.4 eV per atom on average, and a compound carries its elements' errors in proportion.", "The states at the Fermi level are averaged over about 0.1 eV.", "The formation energy is relative to bcc Ba, hcp Y (ferromagnetic in r²SCAN, unlike the real metal; the moments lower that metal by about 40 meV per Y atom) and fcc Ag.", "Our list of phases has no other structure of this formula, so none was compared."], "structure": {"cell": {"a": 3.811, "c": 7.795}, "sites": [["Ba", "1a", 0, 0, 0], ["Y", "1b", 0, 0, 0.5], ["Ag", "2h", 0.5, 0.5, 0.3053]], "relaxed_in": "r²SCAN", "before_relaxation": {"source": "a calculated one from the Alexandria database", "space_group": "P4/mmm", "cell": {"a": 3.847, "c": 7.839}, "sites": [["Ba", "1a", 0, 0, 0], ["Y", "1b", 0, 0, 0.5], ["Ag", "2h", 0.5, 0.5, 0.3041]]}}, "values": {"formation_energy_eV_per_atom": -0.245, "energy_above_hull_meV_per_atom": 49, "cohesive_energy_eV_per_atom": 3.22, "band_gap_eV": 0.0, "states_at_fermi_level_per_eV_per_atom": 0.91, "unenhanced_sommerfeld_coefficient_mJ_per_K2_per_mol_of_atoms": 2.15, "density_g_per_cm3": 6.48, "volume_Å3_per_atom": 28.3, "magnetic_order": "none", "dimensions_of_bonding": 3, "is_polar": false, "nearest_neighbours_Å": {"Ag–Ag": 3.04, "Y–Ag": 3.09, "Ba–Ag": 3.59}, "neighbours": {"Ba": "8 Ag at 3.59 Å, 4 Ba at 3.81 Å and 2 Y at 3.90 Å", "Y": "8 Ag at 3.09 Å, 4 Y at 3.81 Å and 2 Ba at 3.90 Å", "Ag": "1 Ag at 3.04 Å, 4 Y at 3.09 Å and 4 Ba at 3.59 Å"}, "lowest_mixture_of_other_formulas": [{"formula": "BaAg", "space_group": "Pnma", "share_of_atoms": 0.5, "formation_energy_eV_per_atom": -0.267, "structure_is_from": "the Materials Project"}, {"formula": "YAg", "space_group": "Pm-3m", "share_of_atoms": 0.5, "formation_energy_eV_per_atom": -0.323, "structure_is_from": "the Materials Project"}], "energy_above_that_mixture_meV_per_atom": 49}, "notes_on_the_results": {"notes": ["No lower state came from starting with parallel or opposed spins."]}, "run_times": {"relaxation_and_ground_state": ["The learned potential PET-MAD, first guess at the structure, which DFT may not use (4 atoms): 14 s on 4 vCPUs (AMD EPYC).", "r²SCAN single point, 11 runs: from 5 s (4 atoms, 294 k-points, light settings) to 19 s (8 atoms, 196 k-points, spin-polarised, light settings) on 4 vCPUs, summing to 2.0 min.", "r²SCAN relaxation (4 atoms, 384 k-points, 5 steps): 13 s on 4 vCPUs (AMD EPYC).", "r²SCAN relaxation (4 atoms, 1,960 k-points, 5 steps): 13 s on 16 vCPUs (AMD EPYC).", "r²SCAN single point with band energies (4 atoms, 384 k-points, bands at 175 k-points): 11 s on 4 vCPUs (AMD EPYC).", "Together these used 14 vCPU-minutes."]}}